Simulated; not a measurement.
{"formula": "USnBr6", "space_group": "P-1", "property": "effective masses", "method": {"name": "r²SCAN+rVV10 without spin–orbit coupling or phonons, as the bare bands' conductivity masses, averaged over each edge's carriers at 300 K", "program": "The DFT code and BoltzTraP2 26.3.1"}, "notes": ["A carrier's mass is the harmonic mean over directions.", "The distance to the next band is the least at one k-point, among the states within 0.1 eV of the edge.", "The moments are held in their order, which a real crystal may have lost at 300 K. Another order, even of nearly the same energy, can halve or double a heavy mass.", "Values are capped at 50 mₑ. A heavier mass is only rough, and the interpolation's noise can make it far too light.", "In reality an actinide's 5f bands are much changed by spin–orbit coupling and by correlation, which are left out, so the figures for any edge that is made of them are only a rough guide.", "The remaining notes are on the crystal's structure and ground state.", "A partly filled 5f shell has several states in r²SCAN, and a calculation can end in one that is up to 0.1 eV per atom above the lowest, with another gap and another ranking of the magnetic orders. An order of the 5f electrons can distort a crystal far more here than it really does: in our tests it strained a cubic one by 3.5%.", "The ground state's moments on uranium are the spins alone, without the orbital moments that spin–orbit coupling brings. The real moments on uranium, and their order, may be quite different, or they may vanish.", "r²SCAN puts the filled 5f levels of uranium too high and the empty ones too low, so the real gap may be much wider than r²SCAN's, as it was by 1.5 to 2 eV in our tests of three dioxides.", "With spin–orbit coupling a gap in r²SCAN+rVV10 is usually too narrow, so it needn't be nearer the real one than the gap without.", "r²SCAN+rVV10 can choose the wrong magnetic order, or give one to a crystal that really has none."], "caution": "Some of these results are doubtful; see the notes after them.", "values": {"electron_mass_mₑ": "over 50", "electron_masses_by_direction_mₑ": {"at 4° from a": 40, "at 10° from c": "over 50", "normal to the ac plane": "over 50"}, "electron_mass_within_layers_mₑ": "over 50", "electron_density_of_states_mass_mₑ": 15, "effective_density_of_conduction_states_at_300_K_per_cm3": 1.5e+21, "distance_to_the_next_conduction_band_of_its_spin_eV": 0.0, "hole_mass_mₑ": "over 50", "hole_masses_by_direction_mₑ": {"at 7° from a": 44, "at 12° from [11−1]": "over 50", "at 25° from the normal to the ac plane": "over 50"}, "hole_mass_within_layers_mₑ": "over 50", "hole_density_of_states_mass_mₑ": 12, "effective_density_of_valence_states_at_300_K_per_cm3": 1e+21, "distance_to_the_next_valence_band_of_its_spin_eV": 0.02}, "structure": {"cell": {"a": 7.325, "b": 7.328, "c": 12.666, "alpha": 95.39, "beta": 96.01, "gamma": 119.54}, "sites": [["U", "2i", 0.0831, 0.4158, 0.2501], ["Sn", "2i", 0.4205, 0.0856, 0.259], ["Br", "2i", 0.0604, 0.7032, 0.1266], ["Br", "2i", 0.1155, 0.1394, 0.3769], ["Br", "2i", 0.1819, 0.523, 0.6281], ["Br", "2i", 0.2823, 0.9349, 0.8743], ["Br", "2i", 0.3395, 0.3483, 0.122], ["Br", "2i", 0.4394, 0.7627, 0.3805]], "relaxed_in": "r²SCAN+rVV10", "starting_structure": "a guess, made by putting other elements into another crystal's structure, and relaxing or resizing it with learned potentials"}, "ground_state": {"method": "r²SCAN+rVV10", "program": "dft", "energy_above_hull_meV_per_atom": 17, "magnetic_order": "antiferromagnetic"}, "notes_on_the_results": {"notes": ["Electrons: 40.4 mₑ at 4° from a, 91 at 10° from c and 2100 normal to the ac plane, with a harmonic mean of 83. Within the layers the mass runs from 40.5 mₑ along a to 1300 at 10° from the normal to the ac plane, with a harmonic mean of 79, or 44.7 with the heavier counted as 50. Their density-of-states mass, with all bands and valleys, is 15.3 mₑ. At the edge's own wavevector, the next band of its spin lies 0.03 eV higher. Among the states within 0.1 eV of the edge, that vertical distance falls to zero.", "Holes: 43.8 mₑ at 7° from a, 120 at 12° from [11−1] and 190 at 25° from the normal to the ac plane, with a harmonic mean of 83. Within the layers the mass runs from 44.1 mₑ at 2° from a to 160 at 10° from the normal to the ac plane, with a harmonic mean of 69, or 46.9 with the heavier counted as 50. Their density-of-states mass, with all bands and valleys, is 11.8 mₑ. At the edge's own wavevector, the next band of its spin lies 0.05 eV lower. Among the states within 0.1 eV of the edge, that vertical distance falls to about 0.02 eV.", "The gap of these bands, 1.06 eV, is well under HSE06's, 2.65, so their edges may be other states than the real ones, or have other shapes.", "The magnetic cell is twice as large as the crystal's primitive cell. That folds the bands, so the next band can be the same one, brought from another wavevector.", "The interpolation failed our checks on a uniform k-mesh of 54 points, so these masses are from one of 144, with any finer points near the band edges.", "The remaining notes are on the crystal's structure and ground state.", "The crystal's relaxation began in space group C2/c with 16 atoms in the primitive cell, and didn't keep that symmetry.", "The ground state's band edges weren't searched for again with spin–orbit coupling, so its gap with that may be too wide."], "on_the_method": {"known_error": "We have no test on magnets or on bands as narrow as its electrons' and holes', whose masses depend strongly on the functional, and whose real carriers often hop as small polarons."}}, "run_times": {"this_property": ["r²SCAN+rVV10 single point with band energies, 12 runs (32 atoms, 48 k-points, spin-polarised): from 2.0 min (bands at 40 k-points) to 5.7 min (bands at 160 k-points) on 16 vCPUs, summing to 51 min.", "BoltzTraP2, band interpolation and Boltzmann transport, 2 runs (32 atoms, 20 bands): 3 s (28 irreducible k-points) and 3 s (74 irreducible k-points) on 4 vCPUs (AMD EPYC).", "Together these used 14 vCPU-hours."]}}